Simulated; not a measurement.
{"formula": "CrPSe3S", "space_group": "C2/m", "property": "electric field gradients and quadrupole couplings", "method": {"name": "r²SCAN+rVV10", "program": "dft", "known_error": "In our tests on 74 crystals, none a known magnet or with a U, 83 quadrupole couplings lay typically 10% from the measured ones, but small ones can be far off, and in four salts with nearly degenerate d orbitals Fe's Mössbauer splittings were mostly 1.6 to 3 times too large."}, "notes": ["The gradients are for atoms at rest. Vzz is the tensor's principal value of largest size. A coupling is the size of eQVzz/h, for the isotope's tabulated quadrupole moment Q (Stone, IAEA, INDC(NDS)-0833, 2021). A site's number counts its element's sites in the structure's order.", "The gradients are those of the magnetic state, whose order, uneven filling of the orbitals or slight distortion can give a site a gradient or an asymmetry that the structure's symmetry forbids. Where it makes a site's atoms differ, the largest is given. An NQR line leaves out the hyperfine field of that order, which would split it.", "The remaining notes are on the crystal's structure and ground state.", "Without a U, the gap in r²SCAN+rVV10 of a compound with moments on an open d shell can be several times too narrow.", "r²SCAN+rVV10 can choose the wrong magnetic order, or give one to a crystal that really has none."], "caution": "Some of these results are doubtful; see the notes after them.", "values": {"sites": {"Cr": {"Vzz_1e21_V_per_m2": -2.78, "asymmetry": 0.2, "isotope": "53Cr", "quadrupole_coupling_size_MHz": 10.1, "highest_NQR_line_MHz": 5.07}, "P": {"Vzz_1e21_V_per_m2": 2.25, "asymmetry": 0.87}, "Se1": {"Vzz_1e21_V_per_m2": 38.7, "asymmetry": 0.24}, "Se2": {"Vzz_1e21_V_per_m2": 42.4, "asymmetry": 0.52}, "S": {"Vzz_1e21_V_per_m2": 15.3, "asymmetry": 0.16, "Vzz_axis": "at 13° to its shortest bond (to P)", "isotope": "33S", "quadrupole_coupling_size_MHz": 25.6, "highest_NQR_line_MHz": 12.9}}}, "structure": {"cell": {"a": 11.434, "b": 7.463, "c": 6.455, "beta": 90.91}, "sites": [["Cr", "4g", 0, 0.2415, 0], ["P", "4i", 0.2004, 0, 0.8383], ["Se", "4i", 0.3976, 0, 0.8061], ["Se", "8j", 0.1334, 0.2438, 0.6947], ["S", "4i", 0.1249, 0, 0.1314]], "relaxed_in": "r²SCAN+rVV10", "starting_structure": "a calculated one from the Open Quantum Materials Database"}, "ground_state": {"method": "r²SCAN+rVV10", "program": "dft", "energy_above_hull_meV_per_atom": 12, "magnetic_order": "antiferromagnetic"}, "notes_on_the_results": {"notes": ["By Löwdin's projections, S's p orbital along the axis of Vzz holds 1.19 electrons, and the two across it 1.62 each on average. These counts move charge from anions to cations, so they compare only between sites with like neighbours, and to about 0.03 electron. In our tests such counts followed large changes of a gradient, but not always those of about 10%.", "Where the asymmetry is near 1, Vzz's sign and axis say little."]}, "run_times": {"this_property": ["r²SCAN+rVV10 single point with electric field gradients (24 atoms, 80 k-points, spin-polarised): 35 s on 16 vCPUs (AMD EPYC).", "r²SCAN+rVV10 single point (24 atoms, 80 k-points, spin-polarised): 41 s on 16 vCPUs (AMD EPYC).", "Together these used 20 vCPU-minutes."]}}